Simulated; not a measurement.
{"formula": "V5CrSi2", "space_group": "P-4m2", "property": "surface energy and work function", "of": {"face": "(1 1 0)", "terminations": ["2 Si, with 2 V at 0.83 Å beneath it as cut", "2 V, with VCr at 0.81 Å beneath it as cut"]}, "method": {"name": "r²SCAN on a slab", "program": "dft", "known_error": "In our r²SCAN tests on four faces of Fe and Ni, work functions were 0.25 to 1.0 eV too low, and Fe's mean surface energy matched measurement; other magnets' are untested."}, "notes": ["The slab was started in the crystal's magnetic order, and no other was tried at the face.", "The surface stress is rough: in our test on one face of a metal, it went from 0.8 to 1.9 N/m with the mesh and the thickness.", "The moments are sizes, for each element's outermost atoms, however deep those lie. Each is within a sphere whose radius is about 0.4 of its atom's shortest bond, so a change in that bond at the face changes the value by that alone.", "The cut breaks 32.7 V–Si (2.59 to 2.60 Å), 19.6 V–V (2.35 to 2.85 Å), 13.1 V–Cr (2.85 Å) and 6.5 Cr–Si (2.60 Å) bonds per nm², for the two new faces together.", "The slab's two sides differ, so its energy and stress are their means, and any pair of numbers is in the order of the terminations.", "The slab is bare and stoichiometric. A learned potential (PET-OMat) chose its cut and starting positions, from which r²SCAN relaxed it, with its middle held. A reconstruction may have been missed, and no other thickness was tried.", "The remaining notes are on the crystal's structure and ground state.", "r²SCAN puts the magnetic metals Cr, Fe and Co too low in energy beside many of their compounds, so one that has been made can seem unstable, most of all where that element is among its competing phases.", "r²SCAN can give a metal moments that are too large, or that the real one lacks, and can choose the wrong order."], "caution": "Some of these results are doubtful; see the notes after them.", "structure": {"cell": {"a": 4.648, "c": 4.649}, "sites": [["V", "1a", 0, 0, 0], ["V", "4k", 0.2525, 0.5, 0.2506], ["Cr", "1d", 0, 0, 0.5], ["Si", "2g", 0, 0.5, 0.7506]], "relaxed_in": "r²SCAN", "starting_structure": "a calculated one from the Open Quantum Materials Database", "slab": {"atoms": 64, "thickness_A": 13.1, "surface_cell": {"a": 6.57, "b": 9.3, "gamma": 90.0}}}, "values": {"mean_surface_energy_J_per_m2": 2.69, "work_function_eV": [4.85, 3.7], "mean_tensile_surface_stress_averaged_over_directions_N_per_m": 1.7, "outer_atoms_move_out_from_slab_middle_A": [{"Si": -0.19}, {"V": -0.02}], "moment_within_spheres_of_topmost_atoms_μB": [{"V": 0.55, "Cr": 1.44}, {"V": 1.52, "Cr": 2.31}], "their_moment_within_spheres_in_the_crystal_μB": [{"V": 0.0, "Cr": 1.08}, {"V": 0.0, "Cr": 1.08}]}, "ground_state": {"method": "r²SCAN", "program": "dft", "energy_above_hull_meV_per_atom": 1, "magnetic_order": "antiferromagnetic"}, "notes_on_the_results": {"notes": ["Those differ slightly, which adds to the error of any difference between the runs, and can by itself fail a check.", "Another cut of this face gives 2.72 J/m²."]}, "run_times": {"this_property": ["The learned potential PET-OMat, first guess at the structure, which DFT may not use (32 atoms): 9 s on 4 vCPUs (Intel Xeon).", "The learned potential PET-OMat, screening and relaxations of candidate slabs, 4 runs: from 40 s (at most 96 atoms, 1 face) to 1.9 min (at most 128 atoms, 2 faces) on 16 vCPUs (AMD EPYC), summing to 5.0 min.", "r²SCAN relaxation in a fixed cell (96 atoms, 16 k-points, spin-polarised, cell with vacuum, 5 steps): 3.8 h on 16 vCPUs (Intel Xeon).", "r²SCAN relaxation in a fixed cell (96 atoms, 16 k-points, spin-polarised, cell with vacuum, 5 steps): 9.8 h on 32 vCPUs (Intel Xeon).", "r²SCAN single point, with its SCF unconverged, 2 runs (96 atoms, 36 k-points, spin-polarised, cell with vacuum): 2.4 to 4.7 h each on 32 vCPUs (Intel Xeon).", "r²SCAN single point, out of memory (96 atoms, 36 k-points, spin-polarised, cell with vacuum): 7 s on 32 vCPUs (Intel Xeon).", "r²SCAN relaxation in a fixed cell, with its SCF unconverged (96 atoms, 16 k-points, spin-polarised, cell with vacuum): 5.5 h on 16 vCPUs (Intel Xeon).", "r²SCAN single point, 8 runs (spin-polarised): from 76 s (32 atoms, 567 k-points) to 15 min (64 atoms, 81 k-points, cell with vacuum) on 16 vCPUs, summing to 65 min.", "r²SCAN relaxation in a fixed cell, 4 runs (64 atoms, spin-polarised, cell with vacuum): from 7.5 min (24 k-points, 6 steps) to 22 min (36 k-points, 7 steps) on 16 vCPUs (Intel Xeon), summing to 51 min.", "Together these used 723 vCPU-hours.", "These runs were for 6 cuts of its faces together."]}}